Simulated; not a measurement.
{"material": "amorphous Hf₃₆Si₂₆Nb₂₃Y₁₅ oxide", "nominal_atomic_percent": {"Hf": 11.84, "Nb": 7.57, "O": 67.11, "Si": 8.55, "Y": 4.93}, "how_its_cells_were_made": "The learned potential PET-MAD-S 1.6 cooled 6 melts of about 99 atoms (starting temperature 4200 to 4500 K) at 93 to 99 K/ps, with its pressure corrected to DFT's, to 45% of their starting temperature, and then to 300 K in a few ps. VASP, in r²SCAN+rVV10 without spin, then relaxed each glass's atoms and volume at 0 K. Springs kept the hot anions from pairing. So fast a quench leaves more disorder than a real glass has, and the composition may really crystallise or unmix.", "cell": "Number 4 of 6. One cell's values scatter about the glass's.", "atoms_in_the_cell": {"Hf": 12, "Nb": 7, "O": 67, "Si": 9, "Y": 5}, "structure": {"method": "A learned potential's quench, last relaxed in r²SCAN+rVV10 by our DFT code.", "cubic_cell_side_angstrom": 10.864, "positions_angstrom": {"Hf": [[4.54, 4.18, 8.12], [4.69, 4.5, 4.81], [0.03, 1.31, 6.7], [5.28, 2.76, 0.37], [9.49, 3.53, 4.04], [1.87, 3.52, 5.11], [3.68, 8.34, 8.09], [10.06, 5.87, 6.43], [2.01, 10.3, 2.43], [7.45, 6.9, 8.16], [5.56, 6.25, 10.72], [3.08, 6.82, 3.1]], "Nb": [[10.27, 0.14, 10.61], [1.05, 8.98, 5.28], [4.45, 0.99, 8.82], [9.52, 0.37, 3.15], [10.59, 6.42, 2.62], [2.39, 3.65, 10.59], [2.42, 7.42, 0.06]], "O": [[3.33, 4.27, 6.3], [3.13, 2.02, 10.04], [4.54, 6.61, 4.78], [9.41, 7.99, 2.81], [7.86, 3.3, 5.14], [0.2, 10.15, 3.41], [3.83, 8.89, 2.95], [8.86, 4.24, 9.68], [10.85, 10.21, 6.34], [8.99, 10.58, 1.41], [1.71, 5.69, 10.04], [3.97, 2.61, 4.2], [3.93, 6.55, 1.3], [0.03, 4.09, 5.55], [7.18, 10.04, 10.35], [9.77, 6.26, 0.97], [1.3, 7.58, 3.91], [3.37, 0.83, 2.24], [4.96, 0.49, 10.73], [4.16, 7.71, 10.08], [9.14, 1.75, 10.15], [3.46, 6.21, 8.01], [8.19, 9.15, 8.04], [4.54, 8.84, 6.18], [4.27, 2.05, 7.32], [7.27, 7.21, 10.14], [6.81, 7.3, 6.13], [5.79, 4.67, 3.22], [6.17, 8.5, 4.04], [6.13, 0.2, 8.21], [0.75, 3.28, 0.3], [3.54, 3.27, 1.53], [10.29, 2.73, 7.94], [4.2, 4.59, 10.29], [1.84, 8.17, 9.24], [0.94, 5.9, 7.35], [6.74, 1.56, 1.12], [1.51, 6.55, 1.69], [6.76, 6.67, 1.7], [2.33, 10.24, 4.58], [10.82, 4.57, 2.76], [2.09, 8.97, 0.98], [8.27, 4.51, 2.55], [5.8, 8.5, 8.42], [2.38, 3.93, 8.57], [10.04, 1.62, 4.89], [7.77, 2.67, 7.79], [10.26, 7.89, 5.91], [5.2, 0.04, 4.15], [8.2, 5.14, 6.97], [9.45, 6.89, 8.15], [6.13, 9.83, 1.8], [0.76, 0.4, 0.98], [1.84, 1.77, 6.14], [3.46, 10.41, 8.11], [0.01, 0.19, 8.81], [8.31, 10.38, 4.17], [1.61, 2.47, 3.36], [6.42, 4.41, 0.72], [2.03, 8.43, 6.69], [9.41, 2.19, 2.48], [5.86, 4.11, 6.49], [9.47, 5.96, 4.44], [5.95, 5.59, 8.73], [10.03, 9.13, 10.38], [2.84, 4.98, 3.86], [5.57, 2.73, 9.31]], "Si": [[6.85, 9.72, 8.72], [8.99, 2.86, 8.9], [3.11, 2.32, 2.81], [2.03, 5.54, 8.41], [6.36, 0.07, 0.62], [5.47, 7.82, 5.37], [5.28, 9.64, 3.2], [7.46, 3.74, 6.61], [6.87, 5.12, 2.16]], "Y": [[8.43, 8.23, 4.69], [8.43, 8.23, 0.83], [10.58, 8.79, 8.21], [9.55, 3.84, 0.8], [3.87, 0.42, 5.73]]}}, "density": {"method": "The volume that VASP's r²SCAN+rVV10 gave after the learned potential's quench.", "known_error": "It was 4% from the measured density (root mean square) in 45 oxide glasses and dense films.", "g_per_cm3": 5.91}, "thermal_conductivity": {"method": "Calculated by the harmonic theory of Allen and Feldman, in r²SCAN+rVV10 without spin, by our plane-wave PAW DFT code. That relaxed the cell's atoms again at its volume, to 0.003 eV/Å, and found its force constants by perturbation theory, at 500 eV and Γ. They were interpolated to 4×4×4 wavevectors, with the long-ranged forces of the Born charges. A mode's diffusivity sums its couplings to the others by the heat flux, and we gave that sum's delta function a Gaussian's standard deviation of 1.2 meV, which is four spacings of the lower half of the modes. The modes have Bose–Einstein statistics, and the structure is frozen at every temperature. Anharmonicity, the long free paths of sound waves, any electrons' heat and a film's interfaces are left out.", "known_error": "It usually reads low, and it failed its check on films. For about 55 bulk oxide glasses at room temperature, it gave a median 0.8 of the measured value, and 0.65 to 1.1 for eight in ten. About a quarter of those were measured as diffusivities, which we multiplied by our own heat capacities. For 19 oxide and nitride films the median was 0.8 too, but that range was 0.5 to 1.6, and it predicted the changes between one laboratory's films no better than assuming none. In–Zn and In–Ga–Zn oxides read 0.45 to 0.75, and no oxide of Hf or Zr could be checked. Other temperatures are nearly unchecked, and the cold values can be much lower still, as Si₃N₄'s was at 100 K.", "at_300_k_w_per_m_k": 0.72, "along_x_y_and_z_at_300_k_w_per_m_k": [0.626, 0.708, 0.824], "by_temperature_w_per_m_k": {"100 K": 0.367, "150 K": 0.5, "200 K": 0.597, "250 K": 0.668, "300 K": 0.72, "400 K": 0.786, "500 K": 0.825, "600 K": 0.848}}, "dielectric_response": {"method": "Perturbation theory in r²SCAN+rVV10 by our DFT code, on a shifted 2×2×2 mesh, with the ions' part from the harmonic modes at Γ. One soft mode can dominate that part in a cell.", "known_error": "These weren't themselves checked against measurements. In 356 oxide cells both constants were a median 2% above those of a method in VASP, whose static constant erred by about 25% against measured oxides. That one was 1.6 to 1.8 times too high for five of nine films with much La or Zr, and only 0.4 to 0.6 of the four highest measured constants, those of Nb₂O₅, SrTa₂O₆, LaLuO₃ and a bismuth borate.", "electronic_dielectric_constant": 3.81, "static_dielectric_constant": 16.0, "mean_born_charges_e": {"Hf": 4.9, "Nb": 5.41, "O": -2.21, "Si": 3.51, "Y": 3.99}}, "run_times": ["r²SCAN+rVV10 relaxation, perturbation theory with a field and Allen–Feldman sums in our DFT code (100 atoms): 549 s on 16 vCPUs (AMD EPYC)."]}